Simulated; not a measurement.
{"guest": "Mg", "face": "PtSi(011)", "about": "Mg in place of Si, from the face inwards. That bears on whether it gathers at the face of a growing film of PtSi, or is buried in it. The face was cut from the crystal with a = 5.66, b = 3.63, c = 5.97 Å, with Si outermost.", "method": "Plane-wave PAW DFT in VASP 6.6.1, with its usual datasets at 450 eV. rev-vdW-DF2 made the structures, from the proposals of the learned potential PET-MAD. RPBE, BEEF-vdW and r²SCAN+rVV10 are single points on those, with all lengths scaled to each one's own lattice. The face is an ideal one, in a small cell with no other defect, and energies are electronic unless they say otherwise. The slab is Pt32Si32, 11.3 Å thick with its lowest 20 atoms held, in a cell of 0.79 nm² by 24.9 Å. Its k-mesh is 3×3 for structures and 4×4 shifted for energies, which are extrapolated from a Gaussian smearing of 0.2 eV, and have a dipole correction. The slab's runs have no spin, and each state was tested for a magnet from one start in rev-vdW-DF2. As the clean slab relaxed, an atom moved by 0.34 Å from the ideal cut. Against rev-vdW-DF2's, lengths are +0.7% in RPBE, +0.5% in BEEF-vdW, -0.5% in r²SCAN+rVV10. The guest is counted from solid Mg, and the atom that it replaces from solid Si, which needn't be in equilibrium with this compound.", "search": "One Si atom was replaced in each of 4 of its planes. At each site, PET-MAD relaxed 32 starts up to 1.5 Å off the site, and DFT the lowest one or two that stayed within 2.4 Å of it and left the other atoms on theirs. Any structure in which whole planes of the film had slid was set aside, even if lower, since these values are for the unfaulted film. The guest may be lower between the atoms, on top of the face, or where a neighbour has filled the site, none of which is sought here, and nor is any barrier.", "known_errors": ["Our check against measurements, mostly quoted ones, had only lone atoms in pure metals, with no halogen and only two on a lattice site. It added the interstitials' zero-point energies. For the deepest H's energy against the enthalpy of solution in the bulk, in 14 cases (H), rev-vdW-DF2 was off by a mean 0.11 eV (24% of their mean size), and by 21% in the changes between them, which met our mark. The first figure is 42% in RPBE, 52% in BEEF-vdW and 23% in r²SCAN+rVV10. For the face's state against the deepest, beside the enthalpy of segregation, in 15 cases (C, S, Si and H), rev-vdW-DF2 was off by a mean 0.29 eV (23% of their mean size), and by 56% in the changes between them, which missed our mark. The first figure is 25% in RPBE, 25% in BEEF-vdW and 30% in r²SCAN+rVV10. Those on a lattice site were off by 0.70 eV (50%) and 0.75 eV (79%), against measurements that we had marked beforehand as weak.", "In random samples, the differences between a case's states and tops moved by a mean 0.01 eV (1% of their mean size) and at most 0.10 eV, in 174 cases, with two more k-points each way in rev-vdW-DF2. Lone atoms' formation energies then moved by a mean 0.01 eV (1% of their mean size) and at most 0.14 eV, in 171 cases. The Bader charges' grid wasn't tested.", "Our DFT code, a second code with its own datasets, differed on the energies between states and tops by a mean 0.02 eV (1% of their mean size) and at most 0.14 eV, in 122 cases, and in r²SCAN+rVV10 by a mean 0.02 eV (1% of their mean size) and at most 0.15 eV, in 122 cases. It didn't repeat the formation energies.", "On lattice sites, a larger slab moved those differences in rev-vdW-DF2 by a mean 0.11 eV (13% of their mean size) and at most 0.53 eV, in 18 cases, and the formation energies by a mean 0.09 eV (5% of their mean size) and at most 0.59 eV, in 20 cases.", "Between the atoms, a larger slab moved those differences in rev-vdW-DF2 by a mean 0.08 eV (4% of their mean size) and at most 0.37 eV, in 9 cases, and the formation energies by a mean 0.05 eV (4% of their mean size) and at most 0.20 eV, in 9 cases.", "With three times the starts, on the same potential, 1 of 119 states and 1 of 15 tops were new or over 0.05 eV lower."], "sites": [{"site_under_the_outermost_atoms_Å": 0.0, "the_guest_lies": "in the site", "formation_energy_eV": {"rev-vdW-DF2": -0.81, "RPBE": -0.67, "BEEF-vdW": -0.79, "r²SCAN+rVV10": -0.92, "range": "0.25 eV, 31% of their mean size", "signs": "agree"}, "energy_over_that_at_5.1_Å_eV": {"rev-vdW-DF2": -0.35, "RPBE": -0.25, "BEEF-vdW": -0.31, "r²SCAN+rVV10": -0.38, "range": "0.13 eV, 40% of their mean size", "signs": "agree"}, "in_rev-vdW-DF2": {"move_off_the_site_Å": 0.23, "height_over_the_clean_face's_outermost_atoms_Å": 0.23, "nearest_neighbours_Å": {"Pt": [2.65, 2.68, 2.7, 2.71], "Si": [2.85]}, "bader_charge_e": 1.41, "largest_move_of_a_film_atom_Å": 0.1, "it_and_its_neighbours_Å": "Mg 0.00 0.00 0.23; Pt -0.04 -2.35 -1.00; Pt -1.01 2.14 -1.02; Pt 2.23 -0.56 -1.20; Pt -2.26 -0.45 -1.18; Si 1.24 1.56 -1.81"}}, {"site_under_the_outermost_atoms_Å": 1.9, "the_guest_lies": "in the site", "formation_energy_eV": {"rev-vdW-DF2": 0.06, "RPBE": 0.08, "BEEF-vdW": 0.02, "r²SCAN+rVV10": 0.02, "range": "0.06 eV, of values near zero", "signs": "too near zero to tell"}, "energy_over_that_at_5.1_Å_eV": {"rev-vdW-DF2": 0.52, "RPBE": 0.5, "BEEF-vdW": 0.5, "r²SCAN+rVV10": 0.56, "range": "0.06 eV, 12% of their mean size", "signs": "agree"}, "in_rev-vdW-DF2": {"move_off_the_site_Å": 0.2, "height_over_the_clean_face's_outermost_atoms_Å": -2.05, "nearest_neighbours_Å": {"Pt": [2.59, 2.61, 2.61, 2.62, 2.65, 2.71], "Si": [2.78, 2.92]}, "bader_charge_e": 1.51, "largest_move_of_a_film_atom_Å": 0.26, "it_and_its_neighbours_Å": "Mg 0.00 0.00 -2.05; Pt 0.91 -2.18 -1.00; Pt -0.51 -1.00 -4.40; Pt 0.03 2.43 -1.10; Pt 2.27 0.55 -0.87; Pt -2.34 0.52 -0.94; Pt 0.89 1.67 -3.99; Si -1.29 -1.53 -0.13; Si -2.69 -0.52 -3.06"}}, {"site_under_the_outermost_atoms_Å": 3.1, "the_guest_lies": "in the site", "formation_energy_eV": {"rev-vdW-DF2": -0.54, "RPBE": -0.54, "BEEF-vdW": -0.6, "r²SCAN+rVV10": -0.65, "range": "0.11 eV, 19% of their mean size", "signs": "agree"}, "energy_over_that_at_5.1_Å_eV": {"rev-vdW-DF2": -0.08, "RPBE": -0.12, "BEEF-vdW": -0.13, "r²SCAN+rVV10": -0.11, "range": "0.05 eV, 45% of their mean size", "signs": "agree"}, "in_rev-vdW-DF2": {"move_off_the_site_Å": 0.17, "height_over_the_clean_face's_outermost_atoms_Å": -2.92, "nearest_neighbours_Å": {"Pt": [2.5, 2.61, 2.62, 2.66, 2.67, 2.7], "Si": [2.92, 2.92]}, "bader_charge_e": 1.52, "largest_move_of_a_film_atom_Å": 0.3, "it_and_its_neighbours_Å": "Mg 0.00 0.00 -2.92; Pt -0.88 -0.71 -0.69; Pt -2.29 0.46 -4.09; Pt 2.36 0.42 -3.96; Pt 0.07 2.32 -4.22; Pt 1.43 1.10 -0.95; Pt 0.96 -2.18 -4.19; Si 0.11 -2.72 -1.86; Si -1.25 -1.59 -5.03"}}, {"site_under_the_outermost_atoms_Å": 5.1, "the_guest_lies": "in the site", "formation_energy_eV": {"rev-vdW-DF2": -0.47, "RPBE": -0.42, "BEEF-vdW": -0.48, "r²SCAN+rVV10": -0.54, "range": "0.12 eV, 25% of their mean size", "signs": "agree"}, "in_rev-vdW-DF2": {"move_off_the_site_Å": 0.14, "height_over_the_clean_face's_outermost_atoms_Å": -5.12, "nearest_neighbours_Å": {"Pt": [2.55, 2.57, 2.62, 2.65, 2.67, 2.72], "Si": [2.88, 2.91]}, "bader_charge_e": 1.51, "largest_move_of_a_film_atom_Å": 0.21, "it_and_its_neighbours_Å": "Mg 0.00 0.00 -5.12; Pt 0.73 0.75 -7.45; Pt 2.25 -0.54 -4.01; Pt -2.38 -0.45 -4.13; Pt -1.01 2.13 -3.91; Pt -0.08 -2.36 -3.89; Pt -1.56 -1.14 -7.03; Si 1.24 1.60 -3.07; Si -0.19 2.72 -6.13"}}], "run_times": ["rev-vdW-DF2 single points on a crystal at several volumes in VASP, 3 runs (2 to 8 atoms): 395 to 790 s each on 16 vCPUs (AMD EPYC).", "RPBE single points on a crystal at several volumes in VASP, 3 runs (2 to 8 atoms): 23 to 208 s each on 16 vCPUs (AMD EPYC).", "BEEF-vdW single points on a crystal at several volumes in VASP, 3 runs (2 to 8 atoms): 395 to 862 s each on 16 vCPUs (AMD EPYC).", "r²SCAN+rVV10 single points on a crystal at several volumes in VASP, 3 runs (2 to 8 atoms): 168 to 845 s each on 16 vCPUs (AMD EPYC).", "a search with the learned potential PET-MAD, 5 runs (64 atoms): 49 to 73 s each on 16 vCPUs (AMD EPYC).", "rev-vdW-DF2 relaxation of a slab in VASP, with the learned potential PET-MAD choosing the steps, 6 runs (64 atoms): 618 to 1,014 s each on 16 vCPUs (AMD EPYC, Intel Xeon).", "rev-vdW-DF2 single point on a slab in VASP, with Bader's charges by critic2, 5 runs (64 atoms): 338 to 670 s each on 16 vCPUs (AMD EPYC, Intel Xeon).", "RPBE, BEEF-vdW and r²SCAN+rVV10 single points on a slab in VASP, 5 runs (64 atoms): 1,720 to 2,222 s each on 16 vCPUs (AMD EPYC, Intel Xeon).", "rev-vdW-DF2 test for spin in VASP, 5 runs (64 atoms): 1,245 to 7,686 s each on 16 vCPUs (AMD EPYC, Intel Xeon)."]}